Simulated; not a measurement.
{"material": "amorphous C₇₆H₂₄ at 2.646 g/cm³", "nominal_atomic_percent": {"C": 76.0, "H": 24.0}, "how_its_cells_were_made": "Learned potentials (NEPs) cooled 6 melts of about 118 atoms (starting temperature 4000 K) at 8.8 to 560 K/ps, at the stated density. Of several coolings of each, the amorphous one of lowest energy was annealed by the learned potential PET-MAD. The amorphous ones were 6 from NEP89. VASP, in r²SCAN+rVV10 without spin, then relaxed each glass's atoms at 0 K. Springs hindered gas molecules from forming while it was hot. The density is an input. So fast a quench leaves far more dangling bonds than a real film has, and the composition may really crystallise or unmix.", "cell": "Number 5 of 6. One cell's values scatter about the glass's.", "atoms_in_the_cell": {"C": 93, "H": 30}, "structure": {"method": "A learned potential's quench, last relaxed in r²SCAN+rVV10 by our DFT code.", "cubic_cell_side_angstrom": 8.963, "positions_angstrom": {"C": [[2.05, 2.27, 0.48], [3.02, 1.96, 6.04], [1.06, 2.72, 8.61], [4.06, 0.7, 1.54], [0.91, 6.63, 1.21], [3.83, 3.43, 7.99], [7.59, 5.13, 1.1], [8.68, 2.6, 0.0], [4.22, 5.27, 6.78], [6.25, 7.29, 6.14], [4.13, 1.16, 6.52], [2.88, 0.73, 3.81], [4.07, 0.52, 7.97], [5.19, 8.57, 7.73], [6.58, 7.04, 4.87], [2.82, 3.22, 6.86], [2.31, 4.95, 3.0], [3.54, 2.64, 0.26], [2.4, 5.3, 8.63], [4.75, 8.0, 3.42], [0.35, 1.0, 1.67], [4.94, 7.83, 6.45], [4.42, 1.41, 0.27], [3.22, 7.37, 0.18], [3.01, 5.5, 1.98], [0.07, 8.91, 4.83], [2.75, 6.76, 5.95], [7.21, 7.1, 7.1], [3.89, 3.38, 1.5], [4.53, 6.9, 0.27], [5.73, 2.57, 5.09], [4.02, 8.82, 4.24], [8.82, 0.66, 6.03], [2.49, 1.79, 4.82], [1.41, 3.15, 7.32], [8.44, 6.5, 6.8], [0.11, 5.36, 1.46], [7.56, 8.04, 1.71], [6.9, 1.69, 1.31], [3.8, 4.92, 8.22], [1.82, 8.64, 7.08], [1.95, 7.91, 5.89], [8.39, 0.31, 3.66], [1.18, 5.62, 3.7], [2.5, 3.58, 3.37], [4.0, 6.68, 6.39], [8.32, 1.72, 0.99], [6.25, 2.9, 8.39], [4.63, 0.07, 5.56], [5.23, 3.27, 7.39], [5.57, 7.63, 8.74], [2.79, 8.62, 8.29], [8.96, 5.18, 2.91], [1.01, 7.69, 2.33], [7.67, 3.24, 8.12], [6.69, 5.49, 2.26], [2.0, 5.47, 6.11], [6.88, 7.28, 8.45], [0.89, 5.16, 5.12], [0.7, 3.64, 5.05], [0.44, 3.24, 6.42], [6.56, 1.69, 2.61], [2.99, 1.35, 2.41], [4.72, 5.41, 0.32], [5.51, 4.53, 6.56], [7.93, 7.78, 0.31], [0.33, 7.27, 0.03], [8.81, 8.7, 2.37], [5.29, 2.11, 6.47], [5.46, 4.89, 2.6], [7.64, 6.16, 4.66], [1.07, 7.94, 4.84], [8.01, 2.94, 6.71], [1.7, 1.47, 1.58], [1.54, 5.69, 7.53], [1.44, 7.11, 3.65], [5.04, 4.77, 3.98], [7.01, 1.8, 4.9], [1.8, 2.96, 4.34], [4.32, 4.79, 1.6], [3.36, 2.78, 2.57], [8.6, 5.86, 5.57], [5.84, 4.1, 5.09], [0.45, 6.43, 7.79], [6.97, 7.02, 2.63], [0.68, 0.43, 7.14], [7.84, 1.65, 5.99], [6.05, 7.49, 3.66], [2.37, 6.3, 0.83], [5.89, 1.97, 0.31], [7.74, 5.89, 3.29], [7.35, 1.24, 3.69], [3.11, 4.5, 6.09]], "H": [[4.38, 7.7, 2.46], [4.94, 0.58, 2.12], [2.0, 0.12, 3.72], [6.35, 5.08, 6.97], [0.64, 4.52, 1.02], [3.37, 4.3, 5.09], [7.3, 5.58, 0.16], [4.69, 5.78, 4.31], [6.07, 0.21, 7.54], [3.7, 8.67, 1.31], [2.52, 7.15, 3.66], [6.11, 1.51, 6.81], [6.75, 8.74, 1.63], [7.47, 4.06, 1.05], [1.96, 4.4, 0.09], [5.72, 5.14, 0.06], [5.65, 0.35, 5.3], [4.99, 2.26, 4.36], [5.6, 2.11, 2.85], [8.75, 3.41, 4.5], [1.86, 8.27, 1.98], [6.87, 4.34, 4.88], [7.46, 3.67, 6.15], [2.24, 0.28, 0.01], [7.84, 4.31, 8.12], [7.94, 8.81, 8.86], [8.76, 4.11, 3.06], [4.15, 4.19, 3.89], [0.91, 8.16, 8.85], [0.39, 0.86, 8.07]]}}, "density": {"method": "It's an input.", "g_per_cm3": 2.65}, "pressure": {"method": "The static pressure at that density, in r²SCAN+rVV10 by our DFT code.", "known_error": "It was within 1.5 GPa of VASP's in 19 films. It depends on the quench, and isn't a prediction of a deposited film's stress.", "caution": "Some of these results are doubtful; see the notes after them.", "gpa": 24.5, "notes_on_the_results": {"caution": ["At this density the quenched network is strongly compressed, so the values below aren't those of a film that is free of stress."]}}, "thermal_conductivity": {"method": "Calculated by the harmonic theory of Allen and Feldman, in r²SCAN+rVV10 without spin, by our plane-wave PAW DFT code. That relaxed the cell's atoms again at its volume, to 0.003 eV/Å, and found its force constants by perturbation theory, at 500 eV and the k-point (¼, ¼, ¼). They were interpolated to 4×4×4 wavevectors. The long-ranged forces of the Born charges are left out in this cell, where the filled and empty levels at that k-point, which may be a defect's, lie within 0.5 eV, and the levels there are smeared by 0.05 eV. A mode's diffusivity sums its couplings to the others by the heat flux, and we gave that sum's delta function a Gaussian's standard deviation of 2.9 meV, which is four spacings of the lower half of the modes. The modes have Bose–Einstein statistics, and the structure is frozen at every temperature. Anharmonicity, the long free paths of sound waves, any electrons' heat and a film's interfaces are left out.", "known_error": "It failed its check, and can read far too low. For 17 films of silicon nitride, silicon and carbon at room temperature, it gave a median 0.7 of the measured value, and 0.4 to 1.0 for eight in ten. It told them apart no better than one constant does. Hydrogenated silicon came out at a third of the measured value, and a bulk diamond-like carbon at under a tenth. Three carbon films read 0.8 to 1.5 at room temperature, and 0.4 to 0.9 at 100 K.", "cautions": ["Some of these results are doubtful; see the notes after them."], "at_300_k_w_per_m_k": 1.83, "along_x_y_and_z_at_300_k_w_per_m_k": [2.04, 1.4, 2.05], "by_temperature_w_per_m_k": {"100 K": 0.418, "150 K": 0.791, "200 K": 1.17, "250 K": 1.52, "300 K": 1.83, "400 K": 2.3, "500 K": 2.63, "600 K": 2.85}, "notes_on_the_results": {"cautions": ["In this cell, halving or doubling the Gaussian changes the value at 100 K by 31%."]}}, "run_times": ["r²SCAN+rVV10 relaxation, perturbation theory and Allen–Feldman sums in our DFT code (123 atoms): 389 s on 16 vCPUs (AMD EPYC)."]}